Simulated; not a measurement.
{"formula": "ZnCN2", "space_group": "R-3m", "property": "infrared spectrum", "method": {"name": "r²SCAN, from the harmonic vibrations at Γ and the Born charges", "program": "dft", "known_error": "In our tests of r²SCAN on 200 measured infrared and Raman lines of 41 crystals, half of the frequencies were within 1.6% and nine in ten within 7%, soft ones worst, but no intensity was compared with a measurement."}, "notes": ["By symmetry, the optical modes are A1g + Eg, seen in Raman spectra alone; and 2A2u + 2Eu, seen in infrared spectra alone.", "Only a few kinds of bond are examined in naming a mode's motion, so it may also stretch others.", "The lines are at their harmonic, transverse frequencies. Stability away from Γ wasn't calculated. Intensities are areas, averaged over directions and for a mole of the formula as it's written. A relative one has the largest as 100, and is null where symmetry forbids the line. Brackets give the direction of the field that is absorbed. Only the main shares of the kinetic energy are given.", "The remaining notes are on the crystal's structure and ground state.", "The gap in r²SCAN is typically 20 to 30% too narrow, by our tests."], "structure": {"cell": {"a": 3.238, "c": 14.001}, "sites": [["Zn", "3a", 0, 0, 0], ["C", "3b", 0, 0, 0.5], ["N", "6c", 0, 0, 0.4125]], "relaxed_in": "r²SCAN", "starting_structure": "a calculated one from the Open Quantum Materials Database"}, "values": {"infrared_active_lines": 4, "strongest_line_cm-1": 2071, "its_intensity_km_per_mol": 4198, "total_intensity_km_per_mol": 5410, "highest_polar_longitudinal_frequency_cm-1": 2247, "lines": [{"frequency_cm-1": 175, "symmetry": "Eu (⊥ c)", "relative_intensity": 10, "raman_active": false, "kinetic_energy": "N 39%, Zn 38%, C 23%", "motion": "shifts CN₂ groups"}, {"frequency_cm-1": 216, "symmetry": "A2u (∥ c)", "relative_intensity": 16, "raman_active": false, "kinetic_energy": "N 48%, Zn 38%", "motion": "shifts CN₂ groups"}, {"frequency_cm-1": 220, "symmetry": "Eg", "relative_intensity": null, "raman_active": true, "kinetic_energy": "N 100%", "motion": "turns CN₂ groups"}, {"frequency_cm-1": 658, "symmetry": "Eu (⊥ c)", "relative_intensity": 3, "raman_active": false, "kinetic_energy": "C 66%, N 34%", "motion": "bends CN₂ groups"}, {"frequency_cm-1": 1334, "symmetry": "A1g", "relative_intensity": null, "raman_active": true, "kinetic_energy": "N 100%", "motion": "stretches C–N symmetrically"}, {"frequency_cm-1": 2071, "symmetry": "A2u (∥ c)", "relative_intensity": 100, "raman_active": false, "kinetic_energy": "C 74%, N 26%", "motion": "stretches C–N antisymmetrically"}]}, "ground_state": {"method": "r²SCAN", "program": "dft", "energy_above_hull_meV_per_atom": 52, "magnetic_order": "none"}, "notes_on_the_results": {"notes": ["The Born charges, as means over directions and each element's atoms, are 2.76 for Zn, 1.64 for C and −2.20 for N. A line's dipole needn't follow from the mean Born charges, since their principal values run from −0.10 to 5.12 for C and from −4.28 to −1.16 for N.", "The remaining notes are on the crystal's structure and ground state.", "The crystal lies 52 meV per atom above another structure of this formula, a measured one (COD 2011885) in space group I-42d."]}, "run_times": {"this_property": ["r²SCAN DFPT Γ-point phonons, permittivity and Born charges with their ground state (4 atoms, 196 k-points, further k-points of its own for the field's response): 20 s on 4 vCPUs (AMD EPYC)."]}}